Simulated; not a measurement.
{"formula": "Ba4Mo3O10", "space_group": "C2/m", "property": "vacancy", "of": {"defect": "O vacancy", "charge": 0}, "method": {"name": "r²SCAN+U (U = 2.7 eV on Mo) supercell, relaxed in a fixed cell", "program": "dft", "known_error": ""}, "notes": ["An element's sites are numbered in the order in which the structure lists them.", "The remaining notes are on the crystal's structure and ground state.", "The crystal's structure is within 0.1 Å of space group Immm.", "r²SCAN+U can choose the wrong magnetic order, or give one to a crystal that really has none.", "With a U, an order of the d orbitals can distort a crystal far more than it really does."], "caution": "Some of these results are doubtful; see the notes after them.", "values": {"formation_energy_with_its_atom_put_in_its_element_eV": null, "element_as": null, "change_of_net_moment_muB": null}, "structure": {"cell": {"a": 5.727, "b": 29.901, "c": 4.004, "beta": 133.89}, "sites": [["Ba", "4g", 0, 0.2967, 0], ["Ba", "4g", 0, 0.431, 0], ["Mo", "2a", 0, 0, 0], ["Mo", "4g", 0, 0.1384, 0], ["O", "2c", 0, 0, 0.5], ["O", "2d", 0, 0.5, 0.5], ["O", "4g", 0, 0.0669, 0], ["O", "4g", 0, 0.2073, 0], ["O", "4h", 0, 0.1373, 0.5], ["O", "4h", 0, 0.3623, 0.5]], "relaxed_in": "r²SCAN+U (U = 2.7 eV on Mo)", "starting_structure": "a calculated one from the Alexandria database"}, "ground_state": {"method": "r²SCAN+U", "program": "dft", "energy_above_hull_meV_per_atom": 23, "magnetic_order": "antiferromagnetic"}, "notes_on_the_results": {"notes": ["Those differ slightly, which adds to the error of any difference between the runs, and can by itself fail a check.", "Its energy isn't settled. The crystal itself has a lower form, into which the defect lets it relax. With the atom put back, the supercell of 102 atoms relaxes to 7 meV per atom under the crystal, or 0.75 eV in all. There O has moved furthest, by 0.11 Å, and to within 0.1 Å the space group is P-1. In a metal, so small a gain may come from the sampling of k-points. In a supercell of 102 atoms that repeats every 9.2 Å, the calculation gave 4.88 eV for the vacancy on O1, against O₂'s fitted energy. The vacancy is set against the supercell relaxed without it, which lies 0.75 eV under the undistorted crystal. The cell's net moment changed by 3.99 μB. A lone vacancy's energy in this crystal may be very different, so nothing here counts as a value. A learned potential (PET-OMat) gave DFT its first guess.", "The remaining notes are on the crystal's structure and ground state.", "The crystal's relaxation began in space group I4/mmm with 17 atoms in the primitive cell, and didn't keep that symmetry.", "Another structure of this formula, one from Alexandria in space group Cmmm, lies 11 meV per atom below the crystal.", "The crystal comes out as a metal with its U, which suits insulators: a U favours moments, and an order of charges or orbitals that would open a gap can be missed."]}, "run_times": {"this_property": ["The learned potential PET-OMat, relaxations of a supercell with a vacancy (101 atoms, 6 defect positions): 80 s on 16 vCPUs (Intel Xeon).", "r²SCAN+U relaxation in a fixed cell, 8 runs (12 k-points, spin-polarised): from 7.2 min (101 atoms, 16 steps) to 38 min (101 atoms, 18 steps) on 16 vCPUs, summing to 2.7 h.", "r²SCAN+U single point, 10 runs (spin-polarised): from 67 s (34 atoms, 36 k-points) to 20 min (101 atoms, 12 k-points) on 16 vCPUs (Intel Xeon), summing to 2.1 h.", "r²SCAN+U single point, 2 runs (101 atoms, 112 k-points, spin-polarised): 19 min to 1.7 h each on 32 vCPUs (Intel Xeon).", "r²SCAN+U single point, with its SCF unconverged (101 atoms, 12 k-points, spin-polarised): 43 min on 16 vCPUs (Intel Xeon).", "r²SCAN+U single point (101 atoms, 12 k-points, spin-polarised): 4.0 h on 32 vCPUs (Intel Xeon).", "Together these used 281 vCPU-hours.", "Its runs, timed or not, include those on the perfect crystal, but not any shared ones behind its element's energy."]}}